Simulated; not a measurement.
{"formula": "SrLaAsTe", "space_group": "R3m", "property": "piezoelectric response", "method": {"name": "r²SCAN+rVV10, from the Berry phases and stresses of strained cells, the Born charges and the vibrations at Γ, at 0 K, with the response to a field in r²SCAN", "program": "dft", "known_error": "In our tests of r²SCAN on three crystals like wurtzite, d₃₃ was 2 to 20% from the measured one, and a soft crystal's coefficients, or those whose electrons' and atoms' parts largely cancel, can be much further off."}, "notes": ["The coefficients are the independent ones of one domain, in Voigt's notation, with x along a and y in the plane of a and b. e is for a held strain, and d for a free crystal. Both change sign in the inverted crystal.", "The values leave out spin–orbit coupling.", "The remaining notes are on the crystal's structure and ground state.", "Without spin–orbit coupling, a narrow gap in r²SCAN+rVV10 of a compound of Sb, Te, Hg or Tl can be too wide as well as too narrow.", "With spin–orbit coupling a gap in r²SCAN+rVV10 is usually too narrow, so it needn't be nearer the real one than the gap without."], "values": {"largest_longitudinal_e_C_per_m2": 0.19, "largest_longitudinal_d_pC_per_N": 1.9, "largest_shear_d_pC_per_N": 3.8, "size_of_hydrostatic_d_pC_per_N": 0.2, "largest_longitudinal_g_mV_m_per_N": 15.5, "largest_thickness_coupling_k2_percent": 0.2, "largest_shear_thickness_coupling_k2_percent": 0.4, "largest_clamped_film_e31f_C_per_m2": 0.18, "largest_harvesting_figure_GPa": 0.23, "e_C_per_m2": {"e15": -0.16, "e22": 0.09, "e31": -0.06, "e33": 0.08}, "d_pC_per_N": {"d15": -3.6, "d22": 0.6, "d31": -1.1, "d33": 1.9}, "elastic_constants_GPa": {"C11": 92.3, "C12": 26.2, "C13": 33.9, "C33": 79.4, "C44": 39.3, "C14": 12.8}}, "structure": {"cell": {"a": 4.511, "c": 22.513}, "sites": [["Sr", "3a", 0, 0, 0], ["La", "3a", 0, 0, 0.4833], ["As", "3a", 0, 0, 0.7485], ["Te", "3a", 0, 0, 0.241]], "relaxed_in": "r²SCAN+rVV10", "starting_structure": "a calculated one from the Alexandria database"}, "ground_state": {"method": "r²SCAN+rVV10", "program": "dft", "energy_above_hull_meV_per_atom": 73, "magnetic_order": "none"}, "notes_on_the_results": {"notes": ["The longitudinal e is largest in size along (x, y, z) = (0.00, −0.89, 0.45), at −0.19 C/m². Of that, +0.12 comes from the electrons with the atoms held, and −0.31 from the atoms' shifts, to which the vibration at 141 cm⁻¹ (73% As, 16% La and 11% Sr, by kinetic energy) gives −0.35.", "A plate's most nearly longitudinal thickness vibration has a coupling k² of up to 0.2%, with the plate's normal along (x, y, z) = (0.00, −0.92, 0.40). Along it, the static permittivity with the cell held is 17.6, and the stiffness against stretching is 113 GPa. A shear thickness vibration's k² is up to 0.4%, with the normal along a. Its motion is along (x, y, z) = (0.00, 0.62, 0.79), with an e of 0.18 C/m² in size and a stiffness at zero field of 49.4 GPa. The static permittivity along that normal is 18.2.", "In a film that its substrate holds in the plane, the transverse coefficient e₃₁,f, which is the charge on its faces for a stretch in the plane, is up to 0.18 C/m² in size, with the film's normal along (x, y, z) = (0.00, 0.76, 0.65). With that normal, e₃₁,f is +0.18 C/m² for a stretch along (x, y, z) = (0.00, −0.65, 0.76), against −0.07 for one across that. Of the +0.18, −0.05 comes from the electrons with the atoms held, and +0.23 from the atoms' shifts, to which the vibration at 141 cm⁻¹ (73% As, 16% La and 11% Sr, by kinetic energy) gives +0.26. The harvesting figure e₃₁,f²/ε is up to 0.23 GPa, with the normal along (x, y, z) = (0.00, 0.75, 0.66), where the film's relative permittivity is 16.4.", "In size, the largest longitudinal d is 1.9 pC/N, along c. The largest voltage coefficient g of a plate with electrodes on its faces, which is d over the free crystal's permittivity, both along its normal, is 15.5 mV m/N, along c. The largest shear coefficient of any cut is 3.8 pC/N in size, with the field along a, and the shear in a plane that contains the field. The hydrostatic coefficient, which is the polarisation that an equal pressure on all sides gives, is 0.2 pC/N in size. For a field along the polar axis, in whichever sense gives the larger result, the least of the three principal strain coefficients is −1.1 pC/N."]}, "run_times": {"this_property": ["r²SCAN+rVV10 finite-difference Γ-point phonons with their ground state (4 atoms, 196 k-points): 28 s on 16 vCPUs (Intel Xeon).", "r²SCAN DFPT permittivity and Born charges with their ground state (4 atoms, 196 k-points, further k-points of its own for the field's response): 63 s on 4 vCPUs (AMD EPYC).", "r²SCAN+rVV10 single point with Berry-phase polarisation, 5 runs (4 atoms, 8×8×8 k-mesh): 19 to 35 s each on 4 vCPUs (Intel Xeon), summing to 2.5 min.", "Together these used 22 vCPU-minutes."]}}